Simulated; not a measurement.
{"formula": "GeSe2", "space_group": "P2_1/c", "property": "point defect", "of": {"defect": "N on Se's site", "site": ["Se", "4e", 0.4259, 0.1705, 0.4034]}, "method": {"name": "HSE06 supercell at one k-point, with the atoms relaxed from where r²SCAN+rVV10 left them after a search in PBEsol, and corrected for its size, with r²SCAN+rVV10's changes of energy in a larger supercell of 192 atoms", "program": "VASP 6.6.1, with our DFT code for the band gap and the permittivities, and pydefect 0.10.1 for the correction", "known_error": "Only two deep acceptors' levels were checked, which were 0.06 and 0.13 eV deeper than measured; it binds localised holes less deeply than our study in r²SCAN, by up to 2 eV in the widest gaps; those tests had no larger supercell and no relaxation in the hybrid."}, "notes": ["Only the nearest neighbours are listed, so longer bonds may be left out. An element's sites are numbered in the order in which the structure lists them.", "The remaining notes are on the crystal's structure and ground state.", "A real form can lie above another if it is made at high pressure or temperature. DFT can also misrank two forms, as r²SCAN puts rutile above anatase, and hcp Co above bcc.", "The gap in r²SCAN+rVV10 is typically 20 to 30% too narrow, by our tests."], "caution": "Some of these results are doubtful; see the notes after them.", "values": {"host_band_gap_eV": 2.51, "stable_charges": [1, -1], "further_charges_may_be_stable": true, "transition_levels": [{"charges": "+1/-1", "above_valence_band_eV": 0.83, "below_conduction_band_eV": 1.68}]}, "structure": {"cell": {"a": 7.035, "b": 16.937, "c": 11.844, "beta": 90.84}, "sites": [["Ge", "4e", 0.1708, 0.1492, 0.2772], ["Ge", "4e", 0.1592, 0.5005, 0.2994], ["Ge", "4e", 0.342, 0.1537, 0.7216], ["Ge", "4e", 0.326, 0.6903, 0.2269], ["Se", "4e", 0.0824, 0.6605, 0.0948], ["Se", "4e", 0.1585, 0.2449, 0.1334], ["Se", "4e", 0.174, 0.0223, 0.1927], ["Se", "4e", 0.2296, 0.116, 0.9019], ["Se", "4e", 0.2774, 0.0358, 0.6195], ["Se", "4e", 0.326, 0.6775, 0.791], ["Se", "4e", 0.3278, 0.6071, 0.3863], ["Se", "4e", 0.4259, 0.1705, 0.4034]], "relaxed_in": "r²SCAN+rVV10", "starting_structure": "a calculated one from the Materials Project"}, "ground_state": {"method": "r²SCAN+rVV10", "program": "our DFT code", "energy_above_hull_meV_per_atom": 9, "magnetic_order": "none"}, "notes_on_the_results": {"notes": ["Charges from +3 to −1 were calculated, in a supercell of 96 atoms whose images lie 13.7 Å apart. There, at one mean-value k-point, away from Γ, VASP relaxed 72 defect structures with PBEsol, and then, with r²SCAN+rVV10, the best at each charge that the defect held. A relaxation stops, often at its first step in the second functional, once it is predicted to gain under 4 meV more in the first or 8 meV in the second, and that gain is counted. One that runs out of steps may have up to 50 meV left. The size correction (after Kumagai and Oba) uses a static permittivity of 5.4 to 9.5 by axis. Each of three sites of Se had its own search through the charges. The numbers here are for the site Se8, on which the defect costs least in r²SCAN+rVV10, to within 0.05 eV, at a charge of 0. Of the eight sites that Se has, only three were calculated.", "VASP then relaxed the perfect cell and six of the defect's structures in HSE06, on the same lattice but without dispersion forces. The perfect cell's atoms moved by up to 0.03 Å, which gained 0.11 eV, and the defect's structures were given the same moves beforehand. The valence-band top is the perfect cell's highest level, moved by r²SCAN's step from its k-point to the true top. The gap of 2.51 eV is HSE06's by our DFT code on r²SCAN's structure, plus the 0.07 eV by which relaxing widened it at the cell's k-point.", "With r²SCAN+rVV10, VASP also relaxed the states that are stable or nearly so in a larger supercell, of 192 atoms whose images lie 18.3 Å apart, and corrected them likewise. That changed their energies by −0.05 eV at +1, −0.09 eV at 0 and −0.11 eV at −1. HSE06 wasn't run in that cell, and its energies at those charges are given the same changes.", "As the Fermi level rises through the gap, the defect's charge goes from +1 to −1. (+1/−1) lies 0.83 eV above the valence-band top and 1.68 eV below the conduction-band bottom. It takes more than one electron at once, but there the charge 0 lies 0.03 eV higher, so near that a negative U isn't shown.", "Counting from the valence-band top, the study from r²SCAN+rVV10's energies, in HSE06's gap of 2.44 eV on r²SCAN's structure, has (+1/0) unsettled at 0.48 eV; (0/−1) at 0.81 eV. That study's energy at a charge of 0 isn't plain r²SCAN's, whose self-interaction tends to spread a carrier. The trapped hole's energy is taken from its orbital, as calculated in the same structure without that carrier.", "At a charge of −1, it has 2 Ge at 1.79 Å, where Se had 2 Ge at 2.35 Å, and lies 0.5 Å off the site. At a charge of +1, it has 1 Se at 1.87 Å and 2 Ge at 1.90 Å, where Se had 2 Ge at 2.35 Å, and lies 0.5 Å off the site, and 2 Se atoms have moved 1.7 to 2.0 Å towards the defect's site.", "At a charge of +3 it can rearrange, but the best such structure that was found misses being stable by 0.22 eV where it comes nearest: it has 1 Se at 1.81 Å and 2 Ge at 1.87 Å, where Se had 2 Ge at 2.35 Å, and lies 1.1 Å off the site, and one Se atom has moved 2.3 Å towards the defect's site.", "The defect's own relaxation in HSE06 gained 0.06 eV at +3, 0.09 eV at +2, 0.04 eV at +1, 0.02 eV at 0 and 0.02 eV at −1. With self-interaction taken out, the study in r²SCAN traps a hole 0.81 eV from the valence-band top, at a charge of 0. Methods can differ by half an eV or more on such a carrier, even on one structure.", "The following capture's numbers are only for information, and aren't settled, since one of its two states isn't counted as stable. At a charge of 0 the defect can capture an electron from the conduction-band bottom, which frees 1.71 eV. The atoms then move, by 3.6 amu^½ Å in mass-weighted distance, and give 0.49 eV to phonons, so the emission peaks at 1.21 eV. Of that relaxation, 0.06 eV is the correction for the cell's size, mostly for the ions' polarisation beyond it. The motion and its forces are only those within the cell. By the forces that set off that motion, the phonons' mean energy is 39 meV, and so the Huang–Rhys factor is 13. That makes the band 0.32 eV wide at half its height in the cold, and 0.41 eV at 300 K. The two states' parabolas cross 0.75 eV up, which is the classical barrier to capture without light. Any error in HSE06's gap passes into these energies. This capture is at the level (0/−1), 0.80 eV above the valence-band top and 1.71 eV below the conduction-band bottom. That isn't among the levels above, since the state at a charge of 0 misses being stable by 0.03 eV where it comes nearest. In that state, with one unpaired electron and 78% of the atoms' spin on one N, it has 2 Ge at 1.87 Å, where Se had 2 Ge at 2.35 Å, and lies 0.6 Å off the site.", "The levels on the other sites are only for information, and are from r²SCAN+rVV10's energies in the first supercell, counted from HSE06's valence-band top. On Se3 it costs 0.25 eV more in mid-gap, and has (+1/0) at 0.50 eV; (0/−1) at 0.84 eV. On Se4 it costs 0.68 eV more in mid-gap, and has (+1/0) at 0.72 eV; (0/−1) at 1.02 eV.", "HSE06 often makes so wide a gap too narrow, by a few tenths of an eV or, in the widest, by over 2 eV, so levels may lie further from one edge or both than is given, and one just inside the true gap may be missed.", "The remaining notes are on the crystal's structure and ground state.", "The crystal lies 9 meV per atom above another structure of this formula, one from the Materials Project in space group I-42d, whose strongest bonds, judged by their lengths, form a three-dimensional network."]}, "run_times": {"this_property": ["Our DFT code, r²SCAN single point (48 atoms, 8 k-points): 43 s on 4 vCPUs (AMD EPYC 9R45).", "Our DFT code, r²SCAN single point (48 atoms, 36 k-points): 36 s on 16 vCPUs (AMD EPYC).", "Our DFT code, r²SCAN single point with band energies, 4 runs (48 atoms): from 37 s (8 k-points, bands at 10 k-points) to 62 s (8 k-points, bands at 27 k-points) on 16 vCPUs (Intel Xeon), summing to 3.1 min.", "Our DFT code, HSE06 single point with band energies (48 atoms, 4 k-points, bands at 2 k-points): 50 min on 32 vCPUs (AMD EPYC).", "Our DFT code, r²SCAN DFPT Γ-point phonons, permittivity and Born charges with their ground state (48 atoms, 12 k-points, 30-point k-mesh for the density and further k-points of its own for the field's response): 30 min on 16 vCPUs (Intel Xeon).", "pydefect, finite-size charge corrections, 85 runs: 2 to 5 s each on 4 vCPUs, summing to 3.7 min.", "Its runs, timed or not, include those on the perfect crystal, and the semilocal search for the defect's structures."]}}